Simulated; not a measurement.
{"formula": "NiCoMnS3", "space_group": "P2_1/m", "property": "band gap", "method": {"name": "HSE06, without phonons or spin–orbit coupling", "program": "dft", "known_error": "In our tests on 44 magnetic insulators of 3d metals, HSE06 missed the measured gap, mostly an edge of absorption, by 0.7 eV on average, and was usually too wide."}, "notes": ["Whether the gap is direct is judged in the zone of the magnetic cell, which is twice as large as the crystal's primitive cell and folds its bands.", "HSE06 can open a false gap in a magnetic chalcogenide, pnictide or intermetallic compound of V, Cr, Fe, Co or Ni that is really a metal, or make a real gap far too wide: in one of our tests three times the measured one.", "The remaining notes are on the crystal's structure and ground state.", "Without a U, r²SCAN+rVV10 can turn an insulating sulfide or selenide with moments into a metal, as r²SCAN did GaV₄S₈ in our tests, though most such metals had no gap in HSE06 either.", "r²SCAN+rVV10 can give a metal moments that are too large, or that the real one lacks, and can choose the wrong order."], "caution": "Some of these results are doubtful; see the notes after them.", "values": {"band_gap_eV": 0.18, "gap_type": "indirect", "least_direct_gap_eV": 0.98}, "structure": {"cell": {"a": 6.453, "b": 3.438, "c": 9.217, "beta": 99.8}, "sites": [["Ni", "2e", 0.0621, 0.25, 0.4173], ["Co", "2e", 0.6032, 0.25, 0.0832], ["Mn", "2e", 0.2349, 0.25, 0.7005], ["S", "2e", 0.5688, 0.25, 0.8382], ["S", "2e", 0.7314, 0.25, 0.4943], ["S", "2e", 0.937, 0.25, 0.1778]], "relaxed_in": "r²SCAN+rVV10", "starting_structure": "a calculated one from the Open Quantum Materials Database"}, "ground_state": {"method": "r²SCAN+rVV10", "program": "dft", "energy_above_hull_meV_per_atom": 172, "band_gap_eV": 0.0, "magnetic_order": "antiferromagnetic", "kind_of_order_is_decided_in_this_method": false}, "notes_on_the_results": {"notes": ["HSE06's state is the lower of two that were found with the d or f orbitals filled differently, by 25 meV per atom.", "The remaining notes are on the crystal's structure and ground state.", "The magnetic order is undecided, since the lowest states are too close to rank with confidence."]}, "run_times": {"this_property": ["HSE06 single point with band energies, 5 runs (24 atoms, 48 k-points, spin-polarised): from 87 s (bands at 11 k-points) to 5.0 min (bands at 14 k-points) on 32 vCPUs (AMD EPYC), summing to 20 min.", "PBEsol+U single point, 8 runs (24 atoms, 15 k-points, spin-polarised): 12 to 87 s each on 4 vCPUs (AMD EPYC), summing to 4.7 min.", "PBEsol+U search for the lowest filling of the orbitals (24 atoms, 15 k-points, spin-polarised, light settings): 16 min on 4 vCPUs (AMD EPYC).", "PBEsol+U single point, 2 runs (24 atoms, 15 k-points, spin-polarised): 31 s to 7.5 min each on 4 vCPUs (AMD EPYC).", "PBEsol+U single point, with its SCF unconverged (24 atoms, 15 k-points, spin-polarised): 3.0 min on 4 vCPUs (AMD EPYC).", "Together these used 13 vCPU-hours."]}}